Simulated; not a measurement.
{"material": "amorphous SiO₂/largely crystalline HfO₂ with an oxide layer of 50% In and 50% Li, at 3.6×10¹⁴ cations/cm²", "family": "thinner and thicker dipole layers between amorphous silica and largely crystalline hafnia", "design": {"dopant": "Li", "codopant": "In", "share": 50, "cations": 4}, "added_cations_1e14_per_cm2": {"In": 1.81, "Li": 1.81}, "method": "Learned potentials made this structure. NEP89 quenched the two films, and PET-MAD relaxed them, and then, with every mass set to 25 u, melted the middle of the stack at 5000 K, held it at 3200 K for 4.5 ps, cooled it to 1400 K in 9 ps and then to 100 K, and relaxed it. r²SCAN at 500 eV (PAW, Γ point, dipole correction) then relaxed it for up to 12 steps, towards 0.12 eV/Å. Atoms tagged 0 stayed where the potentials put them, and those tagged 2 moved as one body. The undoped stacks' and crystalline oxides' values were calculated beforehand in the DFT code, with the same PAW files. A threshold shift is the vacuum step of a blank, which is the same stack with a layer of HfO₂, less this stack's. The blank's layer has as many cations as this one. What HSE06 adds to the blank is taken from a blank with eight. No cell was tested for whether bonds still join the silica to the hafnia.", "check_against_measurements": "At this dose the method failed its check. With La, Al and Y, mean shifts from the blank were 0.165 V off, where predicting no shift gives 0.166, though the three came out in the measured order. From the stack with no layer, which wasn't the check's zero, they were 0.05 V off. The measured values were interpolated or scaled from other doses, and the other elements and quantities are unchecked at this one. No measured shift was compared for In. No measured shift was compared for Li.", "limits": "There is no silicon channel, gate metal or fixed charge, and the layer was put at the interface by hand. The potentials have no explicit long-range electrostatics. PET-MAD's energies favour large dipoles more than r²SCAN's do, so it probably exaggerates differences between layers. The slab's free faces can set its gap. The melt's height is fixed by an assumed volume for each oxide, which the added thickness mostly repeats.", "note": "This is one small glass. Its step scatters from glass to glass by 0.6 to 1.2 V, depending on the layer, so only the mean of many is a prediction. A state's shares are as the DFT code divides it among the atoms, and another division would give other shares.", "zero_of_the_shifts": "The blank only adds HfO₂ to HfO₂, which should shift nothing, yet its vacuum step lies 0.21 ± 0.05 V from that of the stack with no layer, for an unknown cause. So the zero of these shifts is unsure by about that much, and those from the blank were mostly more negative than the measured ones.", "threshold_shift_of_all_cells_V": {"mean": -0.477, "standard_error": 0.083, "cells": 128, "mean_from_the_stack_with_no_layer": -0.264}, "r2SCAN": {"vacuum_step_hafnia_less_silica_eV": -1.482, "slab_gap_eV": 3.852, "highest_filled_state_shares": {"O": 0.96, "Si": 0.03, "Hf": 0.01, "In": 0.0, "Li": 0.01}, "lowest_empty_state_shares": {"O": 0.5, "Si": 0.04, "Hf": 0.08, "In": 0.37, "Li": 0.01}, "threshold_shift_V": -0.19, "largest_force_left_eV_per_angstrom": 0.393, "dopants": {"In": {"effective_coordination_number": 4.31, "oxygen_bond_angstrom": 2.128, "share_of_its_oxygens_on_Si": 0.56, "share_of_its_oxygens_on_Hf": 0.67}, "Li": {"effective_coordination_number": 3.17, "oxygen_bond_angstrom": 1.981, "share_of_its_oxygens_on_Si": 0.43, "share_of_its_oxygens_on_Hf": 0.86}}, "Si_O_Si_bridges": 44, "oxygens_on_one_Si": 8, "O_O_bonds": 0}, "structure_from_the_learned_potentials": {"cell_angstrom": [10.5, 10.5, 28.0], "elements": "O Si O O O O O O O O O O O Si Si Si O O Si Si O O O O Si Si O Si Si O Si O Si O O O O Si O Si Si O O O Si O O O O O Si O O O O O O O Si O Si O Si O O Si Si Si Si O O O Hf O O Hf Hf O O O O O O O O O O O O Hf O O O Hf O Hf O O O O O O Hf O Hf O O Hf Hf Hf O O Hf O O O Hf Hf O O O O Hf O Hf Hf O Hf O Hf O Hf O O Hf Hf O O O Hf O O O Hf In O Li O O O Li In", "tags": "01100111000100001100110111110001100100111000001010010110000111100011001111121122222111212221111211212221112211212222112211212122112221122211121211111111", "positions_angstrom": [[9.02, 7.674, 6.352], [6.338, 1.354, 13.846], [3.293, 7.104, 10.874], [6.569, 7.898, 8.962], [5.704, 0.952, 8.004], [3.518, 9.05, 12.725], [7.128, 7.511, 12.579], [2.65, 1.926, 9.55], [7.184, 9.766, 6.415], [5.627, 4.313, 5.786], [6.888, 3.154, 7.671], [1.225, 3.056, 11.389], [9.786, 10.264, 6.312], [10.114, 6.482, 6.69], [3.222, 9.884, 6.633], [6.782, 3.162, 6.043], [9.472, 6.371, 12.536], [0.54, 6.39, 15.512], [4.653, 4.762, 7.052], [9.652, 3.538, 6.327], [5.873, 6.012, 10.757], [0.929, 6.025, 10.948], [3.261, 10.345, 8.185], [5.803, 2.556, 10.054], [6.208, 6.18, 12.364], [2.252, 6.197, 10.03], [2.111, 10.09, 10.644], [8.662, 7.694, 12.103], [9.175, 4.836, 8.949], [6.327, 1.685, 5.552], [5.993, 0.391, 6.48], [7.546, 9.961, 10.71], [3.04, 10.458, 11.956], [0.166, 2.249, 6.186], [3.303, 5.57, 6.628], [0.122, 2.145, 14.955], [5.41, 5.811, 8.018], [2.508, 6.942, 7.045], [4.403, 0.66, 11.411], [5.008, 2.177, 11.408], [7.819, 8.744, 9.666], [2.224, 7.022, 8.637], [3.272, 8.268, 6.552], [9.987, 6.098, 8.282], [8.67, 9.215, 6.843], [1.891, 0.118, 6.011], [8.698, 7.65, 10.48], [4.352, 3.371, 7.889], [6.025, 2.36, 12.613], [10.084, 5.055, 5.88], [0.534, 0.724, 6.715], [9.597, 4.374, 10.459], [1.067, 7.062, 6.333], [2.304, 0.865, 13.057], [6.931, 4.962, 13.129], [8.748, 9.251, 8.464], [8.274, 3.358, 5.471], [9.363, 3.619, 7.91], [5.638, 2.512, 8.477], [3.788, 3.228, 11.545], [8.352, 10.468, 12.11], [4.758, 6.599, 12.991], [10.273, 5.209, 11.732], [4.597, 10.316, 5.912], [0.81, 0.624, 8.344], [6.348, 6.304, 9.218], [2.545, 3.235, 10.492], [3.435, 7.373, 12.461], [2.168, 0.381, 9.234], [7.698, 5.417, 9.213], [5.0, 0.905, 14.602], [2.635, 4.646, 9.689], [0.249, 7.559, 17.097], [9.206, 9.126, 12.591], [7.225, 9.353, 18.826], [1.97, 0.824, 22.096], [2.047, 10.14, 18.302], [1.997, 8.53, 17.057], [3.719, 7.223, 22.528], [3.718, 10.03, 22.469], [7.217, 10.032, 22.476], [7.22, 1.973, 22.527], [3.719, 4.78, 22.474], [8.589, 1.365, 17.435], [7.244, 2.334, 14.817], [3.691, 3.716, 18.851], [8.959, 4.827, 20.52], [9.2, 8.741, 16.846], [8.968, 7.548, 20.713], [8.968, 0.826, 22.099], [5.468, 10.075, 20.515], [5.779, 1.298, 17.403], [10.212, 4.116, 12.995], [3.768, 2.149, 17.121], [2.374, 4.011, 14.278], [1.969, 6.075, 22.101], [5.098, 9.18, 16.68], [3.619, 0.946, 18.719], [8.958, 10.076, 20.514], [0.26, 8.908, 18.914], [7.217, 4.783, 22.482], [5.468, 4.827, 20.519], [5.47, 0.825, 22.1], [2.896, 5.776, 17.058], [5.417, 4.745, 18.403], [0.307, 6.049, 18.343], [3.719, 1.971, 22.526], [0.22, 3.411, 21.001], [10.415, 2.426, 16.898], [1.765, 4.654, 18.394], [1.967, 4.822, 20.518], [8.842, 3.827, 16.265], [3.721, 8.66, 20.998], [1.97, 2.296, 20.709], [5.469, 7.548, 20.715], [1.966, 10.071, 20.513], [3.963, 7.567, 17.196], [2.308, 5.907, 14.93], [0.217, 10.03, 22.466], [0.22, 7.223, 22.526], [3.78, 8.807, 18.887], [0.431, 0.726, 17.88], [0.22, 8.66, 20.996], [3.605, 7.61, 15.216], [7.219, 3.416, 21.003], [9.096, 10.044, 18.292], [7.22, 7.224, 22.529], [3.72, 3.412, 21.0], [0.132, 3.479, 18.782], [7.176, 2.684, 16.877], [0.221, 1.971, 22.525], [8.968, 6.077, 22.104], [5.471, 2.298, 20.714], [7.153, 3.764, 18.688], [5.423, 10.138, 18.403], [5.47, 6.076, 22.104], [8.969, 2.3, 20.712], [0.218, 4.781, 22.472], [5.538, 6.565, 17.858], [1.292, 2.627, 13.456], [5.282, 3.656, 16.7], [1.969, 7.545, 20.711], [1.922, 3.127, 16.993], [7.219, 8.665, 21.0], [3.869, 9.743, 14.984], [2.142, 6.808, 13.189], [9.953, 2.424, 10.838], [7.193, 0.121, 13.268], [9.232, 1.258, 11.937], [2.853, 0.508, 16.364], [9.24, 4.864, 18.678], [8.439, 3.999, 14.136]]}, "structure_after_r2SCAN": {"cell_angstrom": [10.5, 10.5, 28.0], "elements": "O Si O O O O O O O O O O O Si Si Si O O Si Si O O O O Si Si O Si Si O Si O Si O O O O Si O Si Si O O O Si O O O O O Si O O O O O O O Si O Si O Si O O Si Si Si Si O O O Hf O O Hf Hf O O O O O O O O O O O O Hf O O O Hf O Hf O O O O O O Hf O Hf O O Hf Hf Hf O O Hf O O O Hf Hf O O O O Hf O Hf Hf O Hf O Hf O Hf O O Hf Hf O O O Hf O O O Hf In O Li O O O Li In", "tags": "01100111000100001100110111110001100100111000001010010110000111100011001111121122222111212221111211212221112211212222112211212122112221122211121211111111", "positions_angstrom": [[9.02, 7.674, 6.352], [6.411, 1.021, 13.772], [3.261, 7.062, 10.885], [6.569, 7.898, 8.962], [5.704, 0.952, 8.004], [3.26, 8.91, 12.753], [7.283, 7.402, 12.583], [2.529, 1.925, 9.691], [7.184, 9.766, 6.415], [5.627, 4.313, 5.786], [6.888, 3.154, 7.671], [1.166, 3.317, 11.477], [9.786, 10.264, 6.312], [10.114, 6.482, 6.69], [3.222, 9.884, 6.633], [6.782, 3.162, 6.043], [9.577, 6.164, 12.444], [0.167, 6.262, 15.359], [4.653, 4.762, 7.052], [9.652, 3.538, 6.327], [5.872, 6.024, 10.76], [0.859, 5.94, 10.796], [3.261, 10.345, 8.185], [5.712, 2.488, 10.056], [6.22, 6.175, 12.368], [2.244, 6.159, 10.012], [2.036, 9.983, 10.57], [8.815, 7.518, 12.063], [9.175, 4.836, 8.949], [6.327, 1.685, 5.552], [5.993, 0.391, 6.48], [7.785, 9.948, 10.774], [2.904, 10.325, 11.918], [0.166, 2.249, 6.186], [3.303, 5.57, 6.628], [-0.364, 1.942, 14.965], [5.41, 5.811, 8.018], [2.508, 6.942, 7.045], [4.287, 0.501, 11.373], [4.964, 1.993, 11.406], [7.868, 8.712, 9.686], [2.224, 7.022, 8.637], [3.272, 8.268, 6.552], [9.987, 6.098, 8.282], [8.67, 9.215, 6.843], [1.891, 0.118, 6.011], [8.734, 7.57, 10.439], [4.352, 3.371, 7.889], [6.095, 1.996, 12.513], [10.084, 5.055, 5.88], [0.534, 0.724, 6.715], [9.563, 4.228, 10.399], [1.067, 7.062, 6.333], [2.133, 0.77, 12.954], [6.782, 4.874, 13.137], [8.748, 9.251, 8.464], [8.274, 3.358, 5.471], [9.363, 3.619, 7.91], [5.638, 2.512, 8.477], [3.785, 3.079, 11.655], [8.705, 10.345, 12.141], [4.813, 6.722, 12.998], [10.362, 4.933, 11.675], [4.597, 10.316, 5.912], [0.81, 0.624, 8.344], [6.348, 6.304, 9.218], [2.551, 3.263, 10.62], [3.378, 7.231, 12.478], [2.168, 0.381, 9.234], [7.698, 5.417, 9.213], [5.147, 0.258, 14.317], [2.757, 4.624, 9.761], [-0.208, 7.353, 16.974], [9.451, 8.926, 12.55], [6.726, 9.138, 18.82], [1.456, 0.627, 22.091], [1.52, 9.881, 18.366], [1.525, 8.378, 17.016], [3.205, 7.026, 22.523], [3.205, 9.832, 22.464], [6.704, 9.834, 22.471], [6.707, 1.776, 22.522], [3.205, 4.583, 22.469], [8.099, 1.13, 17.435], [6.934, 2.173, 14.843], [3.184, 3.532, 18.866], [8.445, 4.63, 20.515], [8.746, 8.55, 16.787], [8.454, 7.351, 20.707], [8.454, 0.629, 22.094], [4.954, 9.878, 20.51], [5.288, 1.091, 17.391], [9.922, 3.861, 12.957], [3.264, 1.961, 17.068], [1.886, 3.714, 14.323], [1.456, 5.877, 22.096], [4.645, 8.955, 16.717], [3.064, 0.715, 18.636], [8.444, 9.878, 20.509], [-0.241, 8.678, 18.906], [6.703, 4.585, 22.477], [4.954, 4.629, 20.514], [4.956, 0.628, 22.095], [2.395, 5.564, 17.039], [4.911, 4.522, 18.393], [-0.195, 5.836, 18.215], [3.205, 1.774, 22.521], [-0.294, 3.214, 20.995], [9.934, 2.21, 16.917], [1.256, 4.451, 18.392], [1.453, 4.625, 20.513], [8.421, 3.661, 16.356], [3.207, 8.463, 20.992], [1.456, 2.099, 20.704], [4.955, 7.35, 20.71], [1.453, 9.874, 20.508], [3.466, 7.358, 17.176], [1.937, 5.632, 14.896], [-0.297, 9.833, 22.461], [-0.294, 7.026, 22.521], [3.271, 8.597, 18.893], [-0.027, 0.469, 17.804], [-0.294, 8.462, 20.991], [3.236, 7.369, 15.208], [6.705, 3.219, 20.998], [8.595, 9.804, 18.26], [6.707, 7.027, 22.524], [3.206, 3.214, 20.995], [-0.364, 3.269, 18.804], [6.701, 2.472, 16.868], [-0.293, 1.774, 22.52], [8.454, 5.88, 22.098], [4.958, 2.101, 20.709], [6.657, 3.552, 18.683], [4.927, 9.942, 18.398], [4.956, 5.878, 22.099], [8.455, 2.102, 20.707], [-0.296, 4.584, 22.466], [5.012, 6.348, 17.895], [0.82, 2.292, 13.431], [4.794, 3.444, 16.686], [1.455, 7.348, 20.706], [1.408, 2.926, 17.02], [6.705, 8.468, 20.995], [3.648, 9.533, 14.919], [2.166, 6.403, 13.099], [9.991, 2.319, 10.64], [7.659, 0.105, 13.355], [9.733, 1.078, 12.01], [2.604, 0.461, 16.039], [8.705, 4.633, 18.615], [8.209, 3.848, 14.188]]}, "run_times": ["melt and quench of 2 cells with the learned potential PET-MAD, 64 runs (152 atoms): 3,425 to 6,943 s each on 4 vCPUs (AMD EPYC, Intel Xeon).", "r²SCAN relaxation, 128 runs (152 atoms): 103 to 882 s each on 16 vCPUs (AMD EPYC, Intel Xeon).", "HSE06 single point, 4 runs (152 atoms): 341 to 690 s each on 16 vCPUs (AMD EPYC, Intel Xeon)."]}